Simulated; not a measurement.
{"formula": "TeO2", "space_group": "P4_12_12", "property": "relaxed structure and ground state", "method": {"name": "r²SCAN+D3", "program": "dft", "in_general": "The crystal is relaxed with density functional theory in a plane-wave PAW code, using r²SCAN+D3, with spin. That is r²SCAN, a meta-GGA functional, with the D3(BJ) correction for dispersion forces. DFT starts from a learned potential's guess (PET-MAD or PET-OMat) where that lies near the starting structure, and from the starting structure too where the guess goes far. A few collinear magnetic orders are tried wherever a moment survives, and the relaxation keeps the starting symmetry unless such an order lowers it. All this is at 0 K, for perfectly ordered crystals, without zero-point energy, spin–orbit coupling or a Hubbard U. D3 adds an attraction between pairs of atoms, whose strength goes by their elements and their numbers of neighbours. It is used with Becke–Johnson damping and without its three-body term. D4 has one, but its pair terms differ too, since they depend on charges and have other fitted numbers. In the binding between layers, chains or molecules, that difference outweighed the triples in about half of 38 crystals that we compared. For some elements the pairs' strength can change abruptly with the number of neighbours, which put steps of up to 75 meV per atom in the energies of their measured crystals as we scaled the cells. Such steps turned up with Cr, Mn, Fe, Co, Ni, Ge, Mo, Tc, Ru, Pd, In, Sn, W, Re, Tl and Pb, though seldom with some of them."}, "values": {"volume_Å3_per_atom": 14.68, "density_g_per_cm3": 6.02, "formation_energy_eV_per_atom": -1.095, "band_gap_eV": 3.45, "least_direct_gap_eV": 3.53, "magnetic_order": "none"}, "structure": {"cell": {"a": 4.802, "c": 7.639}, "sites": [["Te", "4a", 0.0255, 0.0255, 0], ["O", "8b", 0.1379, 0.2594, 0.1855]], "relaxed_in": "r²SCAN+D3", "starting_structure": "a measured one from the Crystallography Open Database", "before_relaxation": {"space_group": "P4_12_12", "cell": {"a": 4.808, "c": 7.612}, "sites": [["Te", "4a", 0.0268, 0.0268, 0], ["O", "8b", 0.1386, 0.2576, 0.1862]]}}, "measured": ["Measured at an unlisted temperature: a = 4.808 Å and c = 7.612 Å (Journal of Physics C 21, 4611, 1988; COD 1530871). The relaxed volume is 0.1% larger. In the measured cell, the relaxed fractional coordinates put every atom within 0.02 Å of its measured place."], "notes_on_the_results": {"notes": ["Relaxed TeO₂: space group P4_12_12, 12 atoms in the primitive cell, 14.68 Å³ per atom, 6.02 g/cm³", "Neighbours: Te has 4 O (2 at 1.89 and 2 at 2.12 Å, the nearest two 103° apart). O has 2 Te at 1.89 and 2.12 Å (139° apart).", "Formation energy: −1.095 eV per atom, from trigonal Te (space group P3_121) and O₂ molecules.", "Magnetism: no moments survive from a start with parallel spins.", "Band gap (r²SCAN+D3): 3.45 eV, indirect, from a point near k = (0.36, 0, 0) to a point near k = (0.24, 0.24, 0). The least direct gap is 3.53 eV, at a point near k = (0.24, 0.24, 0). Here k is in the reciprocal axes of the conventional cell."]}, "run_times": {"this_calculation": ["r²SCAN+D3 single point, 2 runs (12 atoms): 14 s (216 k-points) and 30 s (75 k-points, spin-polarised) on 4 vCPUs (Intel Xeon).", "r²SCAN+D3 relaxation (12 atoms, 75 k-points, 7 steps): 24 s on 4 vCPUs (AMD EPYC).", "r²SCAN+D3 single point with band energies, 2 runs (12 atoms, 75 k-points): 15 s (bands at 60 k-points) and 16 s (bands at 34 k-points) on 4 vCPUs.", "s-dftd3, D3 dispersion energies at several volumes (12 atoms): 1 s on 4 vCPUs (Intel Xeon).", "Together these used 6.7 vCPU-minutes."]}}